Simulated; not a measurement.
{"conductor": "VSi2 (C40)", "space_group": "P6_222 (180)", "shape": "a free-standing wire along [0001]", "atoms_in_the_bare_cut's_repeat": "V3Si6", "nominal_diameter_nm_at_r²SCAN's_lattice": 0.48, "series": ["The wires of VSi2 (C40) along [0001]"], "about": "The ballistic conductance counts the channels that are open along the current, with the atoms at rest. It's the most that this perfect periodic structure could pass, with ideal contacts, and isn't a resistivity: a real line conducts far less once it's longer than a mean free path, and roughness can scatter its surface's states most.", "method": "Plane-wave PAW DFT in VASP, in r²SCAN, PBEsol and RPBE, at 450 eV, with the datasets Si and V_pv, about 11 Å of vacuum and no dipole correction. The structure is r²SCAN's, and in PBEsol and RPBE it's scaled evenly to that method's own bulk volume, without being relaxed again. The self-consistent run, which gives the work function, has a Gaussian smearing of 0.06 eV, and k-points that span 60 Å or more. In its fixed potential we took the bands and their slopes at 46 k-points in r²SCAN, on a mesh that is 5 times as fine near the Fermi level. Our own script then continued each level linearly across its cell of that mesh, found the chemical potential at 300 K, and averaged the number of open channels over the electrons' energies. The bulk's values are calculated likewise, along the same direction. The nominal diameter and cross-section are those of a cylinder that holds the conductor's atoms at the bulk's mean volume for an atom. The excess energy is at 0 K, over as much of the bulk crystal as its atoms make. 1 fΩ m² is 10⁻¹⁵ Ω m², and one quantum is 77.5 µS.", "structure_found_by": "Of the round cuts of about this diameter through the crystal, we took the one that breaks the fewest bonds for its girth and keeps near the formula, by a count of bonds and not by DFT. It keeps r²SCAN's bulk lattice along its axis, in the shortest repeat. PBEsol relaxed all its atoms, both as cut and from a shaken start with no symmetry. The shaken one ended no lower, to within 5 meV, so r²SCAN then relaxed the other. Longer repeats and other packings weren't searched, so it needn't be the lowest form, and a real wire might reconstruct or break up. r²SCAN's relaxation has 0.1 eV of smearing, and k-points that span 80 Å or more. With those it also tried a start with parallel moments and one with mixed signs. The cell is 0.039 eV lower with moments, so it was relaxed again with them, and the other methods start from those. Each method's final run also started from larger moments, whose state is taken, with no further relaxation, if it's over 3 meV lower. r²SCAN was also searched again with its final run's settings, from parallel and mixed moments, and the lowest settled state is taken if it's over 3 meV lower, in that method alone and with no further relaxation. Another magnetic order may be lower still.", "tests": "Our sums gave free electrons' exact conductance within 1% in one, two and three dimensions, but they can miscount at a node or a small gap, usually upwards, unless the mesh there is very fine. Several metals' bulk conductances are within about 1% of those that a second code, our DFT code, gave by another method, and CoSi's and CuAl2's within 3%. A finer mesh moved most tested bulks' by at most about 1%. In six wires, of Cu, Ru, Mo, NiAl, CoSi and NbAs, a cutoff of 600 eV, 5 Å more vacuum or denser k-points in the self-consistent run moved r²SCAN's conductance by at most 1.3%, its excess energy by 0.2% and its work function by 0.09 eV (2%). Two other settings matter more. ", "lab_check": "The conductance hasn't been checked against measurements. The work functions missed our check, on 24 clean faces of ten elements, in films of 1.5 nm or more, against Derry, Kern and Worth's recommended values (as arXiv:1902.07811 quotes them). On average r²SCAN's were 0.28 eV (5.9%) off, PBEsol's 0.20 eV (4.2%) and RPBE's 0.41 eV (8.7%), mostly too low, where our mark was 5%. Their changes between faces were 38 to 43% off, against a mark of 35%, though about 89% had the right sign.", "doubts": ["Some of these results are doubtful; see the notes after them."], "results": {"r²SCAN": {"ballistic_conductance_along": {"[0001]": {"in_quanta_of_2e2_over_h": 1.05, "per_area_of_the_cross_section_per_fOhm_m2": 0.456, "the_bulk's_per_fOhm_m2": 0.403, "over_the_bulk's": 1.13, "quanta_with_the_chemical_potential_shifted_by_eV": {"-0.2": 1.4, "-0.1": 1.08, "+0.1": 1.4, "+0.2": 1.12}, "percent_in_the_up_spin": 48, "conductivity_over_the_bulk's_if_all_states_had_one_lifetime": 0.727}}, "density_of_states_at_the_chemical_potential_per_eV_and_atom_of_the_conductor": 0.388, "the_bulk's_density_of_states": 0.635, "work_function_eV": 4.42, "excess_energy_eV_per_atom": 1.353, "excess_energy_per_nominal_surface_J_m2": 2.06, "moments_in_the_atoms'_spheres_muB": {"least": -0.93, "most": 1.91, "sum": 0.16}}, "PBEsol": {"lengths_scaled_by": 0.9987, "ballistic_conductance_along": {"[0001]": {"in_quanta_of_2e2_over_h": 1.08, "per_area_of_the_cross_section_per_fOhm_m2": 0.471, "the_bulk's_per_fOhm_m2": 0.437, "over_the_bulk's": 1.08, "quanta_with_the_chemical_potential_shifted_by_eV": {"-0.2": 1.0, "-0.1": 1.0, "+0.1": 1.42, "+0.2": 1.91}, "percent_in_the_up_spin": 53, "conductivity_over_the_bulk's_if_all_states_had_one_lifetime": 0.981}}, "density_of_states_at_the_chemical_potential_per_eV_and_atom_of_the_conductor": 0.883, "the_bulk's_density_of_states": 0.719, "work_function_eV": 4.36, "excess_energy_eV_per_atom": 1.522, "excess_energy_per_nominal_surface_J_m2": 2.33, "moments_in_the_atoms'_spheres_muB": {"least": 0.0, "most": 0.05, "sum": 0.12}}, "RPBE": {"lengths_scaled_by": 1.0118, "ballistic_conductance_along": {"[0001]": {"in_quanta_of_2e2_over_h": 1.0, "per_area_of_the_cross_section_per_fOhm_m2": 0.427, "the_bulk's_per_fOhm_m2": 0.414, "over_the_bulk's": 1.03, "quanta_with_the_chemical_potential_shifted_by_eV": {"-0.2": 1.08, "-0.1": 1.0, "+0.1": 1.15, "+0.2": 2.21}, "percent_in_the_up_spin": 50, "conductivity_over_the_bulk's_if_all_states_had_one_lifetime": 0.778}}, "density_of_states_at_the_chemical_potential_per_eV_and_atom_of_the_conductor": 0.506, "the_bulk's_density_of_states": 0.732, "work_function_eV": 4.27, "excess_energy_eV_per_atom": 1.207, "excess_energy_per_nominal_surface_J_m2": 1.8, "moments_in_the_atoms'_spheres_muB": {"least": -0.45, "most": 1.15, "sum": 0.28}}}, "agreement_on_the_conductance_per_area": {"[0001]": {"range_across_methods_as_percent_of_their_mean": 10, "it_is": "within 3% of the bulk's in at least one method"}}, "inside_the_wire": {"about": "In r²SCAN. The shares of the conductance along [0001] weigh each state by its projections on the atoms' spheres, which favour d orbitals.", "a_bond_joins_atoms_of_the_ideal_cut_within_A": 2.99, "percent_of_the_bulk's_bonds_lost": 53, "mean_change_in_a_bond's_length_percent": 1.5, "widest_distance_across_between_nuclei_A": 3.4, "percent_of_atoms_that_lost_a_bond": 100, "percent_of_the_conductance_on_those": 100}, "structure_in_r²SCAN": {"repeat_A": [[6.3219, 0.0, 0.0]], "currents'_directions": {"[0001]": [1.0, 0.0, 0.0]}, "atoms_A": [["V", 3.465, 2.887, 6.782], ["Si", 4.849, 4.684, 5.52], ["Si", 1.575, 2.406, 5.461], ["Si", 1.335, 3.026, 8.068], ["Si", 5.686, 2.544, 5.947], ["V", 0.749, 4.684, 6.423], ["V", 5.269, 4.062, 7.975], ["Si", 2.638, 4.624, 5.016], ["Si", 2.883, 5.057, 7.656]], "their_moments_muB": [-0.93, 0.01, 0.03, 0.01, 0.01, -0.92, 1.9, 0.03, 0.01]}, "notes_on_the_results": {"doubts": ["An atom moved by 1.4 Å from the ideal cut, so this has partly rebuilt itself, and may no longer have the named faces or the crystal's packing.", "It has moments in r²SCAN, unlike the bulk in these runs. r²SCAN tends to overestimate a metal's moments, so they may be too large or spurious.", "The methods differ by over half on the largest moment, which is part of their spread.", "In r²SCAN a start from larger moments didn't settle or gave no result."]}, "run_times": ["r²SCAN relaxation of a bulk crystal, in VASP, 2 runs (9 atoms): 75 to 182 s each on 16 vCPUs (AMD EPYC, Intel Xeon).", "r²SCAN bands of a bulk crystal, in VASP (9 atoms): 498 s on 32 vCPUs (AMD EPYC).", "PBEsol relaxation of a bulk crystal, in VASP, 2 runs (9 atoms): 41 to 96 s each on 16 vCPUs (AMD EPYC).", "PBEsol bands of a bulk crystal, in VASP (9 atoms): 171 s on 32 vCPUs (AMD EPYC).", "RPBE relaxation of a bulk crystal, in VASP, 2 runs (9 atoms): 20 to 122 s each on 16 vCPUs (AMD EPYC, Intel Xeon).", "RPBE bands of a bulk crystal, in VASP (9 atoms): 220 s on 32 vCPUs (AMD EPYC).", "PBEsol relaxation of a wire, in VASP, which ended unfinished, 2 runs (9 atoms): 465 to 559 s each on 16 vCPUs (AMD EPYC).", "PBEsol relaxation of a wire, in VASP, 2 runs (9 atoms): 94 to 137 s each on 16 vCPUs (AMD EPYC).", "r²SCAN relaxation of a wire, in VASP, 2 runs (9 atoms): 345 to 623 s each on 16 vCPUs (AMD EPYC, Intel Xeon).", "r²SCAN single point of a wire, in VASP, 5 runs (9 atoms): 271 to 1,464 s each on 16 vCPUs (AMD EPYC, Intel Xeon).", "r²SCAN relaxation of a wire, in VASP, which ended unfinished (9 atoms): 713 s on 16 vCPUs (Intel Xeon).", "r²SCAN bands of a wire, in VASP (9 atoms): 684 s on 16 vCPUs (AMD EPYC).", "r²SCAN single point of a bulk crystal, in VASP (9 atoms): 119 s on 16 vCPUs (Intel Xeon).", "PBEsol bands of a wire, in VASP (9 atoms): 301 s on 16 vCPUs (AMD EPYC).", "PBEsol single point of a wire, in VASP (9 atoms): 126 s on 16 vCPUs (Intel Xeon).", "PBEsol single point of a bulk crystal, in VASP (9 atoms): 49 s on 16 vCPUs (AMD EPYC).", "RPBE bands of a wire, in VASP (9 atoms): 593 s on 16 vCPUs (Intel Xeon).", "RPBE single point of a wire, in VASP (9 atoms): 55 s on 16 vCPUs (Intel Xeon).", "RPBE single point of a bulk crystal, in VASP (9 atoms): 59 s on 16 vCPUs (AMD EPYC)."]}